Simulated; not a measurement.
{"formula": "Li2Sn(OH)6·2H2O", "space_group": "P2_1/c", "property": "spin–orbit splittings at the band edges", "method": {"name": "r²SCAN with spin–orbit coupling", "program": "dft", "known_error": "In our tests on 11 semiconductors with no atom heavier than tellurium, r²SCAN's split-off energies were typically 5% under the measured ones (in Carrier and Wei, arXiv:cond-mat/0403409), while its gaps are usually too narrow, and its spin splittings have had only one test against measurement (Sakano et al., arXiv:1205.3005)."}, "notes": ["The bands, and so the gap, were made self-consistent with spin–orbit coupling, with no atom moved.", "The crystal has an inversion, which with time reversal keeps every level twofold, so no band's spins are split.", "Coordinates of k are in the reciprocal axes of the conventional cell.", "The remaining notes are on the crystal's structure and ground state.", "The gap in r²SCAN+rVV10 is typically 20 to 30% too narrow, by our tests."], "structure": {"cell": {"a": 6.043, "b": 10.284, "c": 5.957, "beta": 117.98}, "sites": [["Li", "4e", 0.3274, 0.0665, 0.655], ["Sn", "2a", 0, 0, 0], ["O", "4e", 0.0896, 0.1165, 0.7721], ["O", "4e", 0.2111, 0.1202, 0.3074], ["O", "4e", 0.3261, 0.6057, 0.6051], ["O", "4e", 0.3497, 0.6281, 0.1792], ["H", "4e", 0.0646, 0.6227, 0.8894], ["H", "4e", 0.1507, 0.2103, 0.2885], ["H", "4e", 0.3014, 0.6972, 0.6328], ["H", "4e", 0.3594, 0.6242, 0.3515], ["H", "4e", 0.477, 0.1314, 0.3036]], "relaxed_in": "r²SCAN+rVV10", "starting_structure": "a measured one from the Crystallography Open Database"}, "values": {"r²SCAN_gap_without_the_coupling_eV": 5.08, "r²SCAN_gap_with_the_coupling_eV": 5.09, "valence_top_at": "zone-boundary point k = (0.5, 0, 0)", "conduction_bottom_at": "Γ", "valence_spin_splitting_meV": 0, "valence_spin_splitting_coefficient_α_eV_Å": 0, "conduction_spin_splitting_meV": 0, "conduction_spin_splitting_coefficient_α_eV_Å": 0}, "ground_state": {"method": "r²SCAN+rVV10", "program": "dft", "energy_above_hull_meV_per_atom": 0, "magnetic_order": "none"}, "notes_on_the_results": {"notes": ["Without the coupling, neither edge is a threefold level that lies clear of the other bands, so no split-off energy is given."]}, "run_times": {"this_property": ["r²SCAN single point (42 atoms, 32 k-points): 16 s on 4 vCPUs (AMD EPYC).", "r²SCAN single point (42 atoms, 132 k-points): 12 s on 16 vCPUs (AMD EPYC).", "r²SCAN single point with band energies, 2 runs (42 atoms, 32 k-points): 8 s (bands at 10 k-points) and 13 s (bands at 85 k-points) on 16 vCPUs (AMD EPYC).", "r²SCAN+SOC single point with band energies (42 atoms, 32 k-points, with a search for the band edges over many further k-points): 19 s on 16 vCPUs (AMD EPYC).", "Together these used 15 vCPU-minutes."]}}